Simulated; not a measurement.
{"formula": "NaFeF6", "space_group": "P4_2nm", "property": "magnetic ordering temperature, exchange couplings and magnons", "method": {"name": "r²SCAN+U (U = 2.5 eV on Fe) fit to collinear orders' energies, with a classical Monte Carlo", "program": "The DFT code and UppASD 6.0.2", "known_error": "On oxides and fluorides with a U it was mostly too low, and came within a quarter of the measured ordering temperature for 7 of 9 in our first test but only 1 of 11 in a second, where it gave 0.1 to 2 times the measured one, and it was far too high for a ferromagnetic iodide."}, "notes": ["These values belong to the calculated collinear order, which may well not be the real one, and another order would have others.", "The couplings are from the energies of collinear orders, with the relaxed crystal held. 14 runs were made, in cells of up to 32 atoms. The k-meshes have 24 to 75 points.", "The model leaves out anisotropy, which can hold a collinear order against a small gain.", "The Curie–Weiss temperature is much rougher than an ordering temperature, and can have the wrong sign where couplings compete.", "A coupling's neighbours are the number of such pairs that an atom of its first site has, on average.", "With the same couplings, quantum spins S would have mean-field and Curie–Weiss temperatures (S + 1)/S times as large as these classical ones.", "With a U the couplings and magnons may still be too strong. Classical spins order too low, which can hide that in the temperature.", "The remaining notes are on the crystal's structure and ground state.", "In our tests on five chlorides and bromides, the gap in r²SCAN with a U was up to 1.5 eV too narrow. We have tested no fluoride, whose gap may be several eV too narrow.", "r²SCAN+U can choose the wrong magnetic order, or give one to a crystal that really has none."], "caution": "Some of these results are doubtful; see the notes after them.", "structure": {"cell": {"a": 5.028, "c": 9.12}, "sites": [["Na", "2a", 0, 0, 0], ["Fe", "2a", 0, 0, 0.3563], ["F", "4c", 0.1725, 0.1725, 0.2185], ["F", "4c", 0.1751, 0.1751, 0.492], ["F", "4c", 0.2536, 0.2536, 0.8548]], "relaxed_in": "r²SCAN+U (U = 2.5 eV on Fe)", "starting_structure": "a calculated one, made by putting other elements into a structure from the Materials Project or the Crystallography Open Database and relaxing it with the learned potential PET-OMat"}, "values": {"curie_temperature_K": null, "mean_field_temperature_K": null, "curie_weiss_temperature_K": 0.79, "model_keeps_the_order": false, "magnon_bandwidth_meV": null, "mean_spins_with_what_they_induce_μB": {"Fe": 3.0}, "chief_couplings": [{"pair": "Fe–Fe", "distance_Å": 5.03, "neighbours": 4, "J_meV": -0.11}, {"pair": "Fe–Fe", "distance_Å": 5.78, "neighbours": 4, "J_meV": 0.09}, {"pair": "Fe–Fe", "distance_Å": 5.78, "neighbours": 4, "J_meV": 0.08}, {"pair": "Fe–Fe", "distance_Å": 7.11, "neighbours": 2, "J_meV": 0.0}]}, "ground_state": {"method": "r²SCAN+U", "program": "dft", "energy_above_hull_meV_per_atom": 13, "magnetic_order": "ferromagnetic", "kind_of_order_is_decided_in_this_method": false}, "notes_on_the_results": {"notes": ["They are fitted to E = −Σ J e·e over pairs of unit vectors, so a positive J favours parallel spins. There are 5 couplings, out to 9.1 Å, which take in those of longer bonds. Of the couplings, 1 is too small to tell from none, and taken as none. The fit has no separate term for one bond within that reach, at 7.11 Å, so its coupling is either missing or taken in by others. The fit misses the energies by 0.00 meV per spin, where those energies span 0.80 meV per spin. One of the orders lies 0.14 meV per spin below the calculated order.", "All of one atom's couplings add up to: Fe +0.20 meV.", "Cooled in UppASD, the model ends in another collinear order, 0.14 meV per spin below this order. That gain is 57.6% of the cooled state's energy. In that state the Fe–Fe pairs at 5.03 Å that are parallel in this order have a mean cosine of −1.00, and the Fe–Fe pairs at 5.78 Å that are parallel in this order have a mean cosine of 0.00.", "In a classical Monte Carlo (UppASD) the cooled state orders at 1.0 K, against 1.9 K in mean field. Since that state isn't the collinear order that was calculated, neither of its temperatures is given as a value.", "The remaining notes are on the crystal's structure and ground state.", "The crystal lies 13 meV per atom above another structure of this formula, one from OQMD in space group R-3.", "The magnetic order is undecided, since the lowest states are too close to rank with confidence.", "The gap depends on the order: in r²SCAN+U and on the same k-points, another state, with opposed spins and no net moment, has a gap that is 0.10 eV wider."]}, "run_times": {"this_property": ["r²SCAN+U single point, 9 runs (spin-polarised): from 33 s (16 atoms, 75 k-points) to 71 s (32 atoms, 24 k-points) on 4 vCPUs (Intel Xeon), summing to 8.1 min.", "r²SCAN+U single point, 5 runs (32 atoms, spin-polarised): from 13 s (24 k-points) to 28 s (32 k-points) on 16 vCPUs (Intel Xeon), summing to 97 s.", "UppASD, classical Heisenberg Monte Carlo temperature scan with the model's ground state (2 spins and 14 couplings per cell, supercells of some thousands of spins): 53 s on 16 vCPUs (AMD EPYC).", "Together these used 72 vCPU-minutes."]}}